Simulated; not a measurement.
{"formula": "ZrO2", "space_group": "Pbca", "property": "elastic stiffness", "method": {"name": "r²SCAN, from the stresses under strains of about 1% with the atoms relaxed, at 0 K", "program": "dft", "known_error": "In our tests of r²SCAN on semiconductors and insulators without moments, the bulk modulus was typically 6% from the measured one (167 crystals), and the shear modulus 4%, mostly too high (57)."}, "notes": ["The constants are the independent ones, in Voigt's notation, with x along a and y in the plane of a and b.", "The first three moduli are a polycrystal's, as Hill's means of Reuss's and Voigt's bounds, and they give the sound speeds and the Debye temperature. The hydrostatic bulk modulus is a single crystal's, in the limit of zero pressure. The minimum conductivity is Cahill's estimate of what vibrations alone would carry in the same solid fully disordered, at high temperature, and isn't the crystal's.", "An elastically stable crystal can still have unstable vibrations.", "The remaining notes are on the crystal's structure and ground state.", "A crystal with this formula and space group has been made, but this one began from another, predicted structure, and needn't have the same arrangement of atoms.", "The gap in r²SCAN is typically 20 to 30% too narrow, by our tests."], "values": {"bulk_modulus_GPa": 181, "shear_modulus_GPa": 70.1, "young_modulus_GPa": 186, "poisson_ratio": 0.33, "elastically_stable": true, "elastic_constants_GPa": {"C11": 233, "C12": 163, "C13": 112, "C22": 268, "C23": 176, "C33": 262, "C44": 105, "C55": 81.7, "C66": 85.0}, "density_g_per_cm3": 5.11, "hydrostatic_bulk_modulus_GPa": 178, "bulk_modulus_bounds_GPa": [178, 185], "shear_modulus_bounds_GPa": [65.1, 75.1], "universal_anisotropy_index": 0.81, "bulk_over_shear_modulus": 2.59, "young_moduli_along_x_y_z_GPa": [134, 109, 146], "linear_compressibilities_along_x_y_z_per_TPa": [2.84, 0.53, 2.25], "longitudinal_sound_speed_km_per_s": 7.33, "transverse_sound_speed_km_per_s": 3.7, "mean_sound_speed_km_per_s": 4.15, "debye_temperature_K": 521, "minimum_lattice_thermal_conductivity_W_per_m_K": 1.5}, "measured": ["Measured on ZrO2 (phase not stated): Poisson's ratio 0.31 (ceramic, sintered).", "Measured on ZrO2 (monoclinic, P21/c): Poisson's ratio 0.3 (ceramic).", "Measured on ZrO2 (phase not stated): Young's modulus 210 GPa (approximate).", "Measured on ZrO2 (phase not stated): Young's modulus 205 GPa (structural ceramic).", "Measured: bulk modulus 220 GPa (orthorhombic-I, powder, isothermal, high-pressure phase, extrapolated to zero pressure, K' assumed 5, diamond anvil cell XRD).", "Measured: bulk modulus 290 GPa (OI).", "Measured on ZrO2 (phase not stated): density 5.76 g/cm³.", "Measured on ZrO2 (phase not stated): density 5.8 g/cm³ (fused material).", "Measured on ZrO2 (phase not stated): density 5.75 g/cm³ (293 K).", "Measured on ZrO2 (phase not stated): longitudinal speed of sound 7020 m/s (ceramic, sample density 5.70 g/cm3).", "Measured on ZrO2 (monoclinic, P21/c): shear modulus 97 GPa (polycrystal, extrapolated to zero porosity).", "Measured on ZrO2 (monoclinic, P21/c): shear modulus 96 GPa (polycrystal, 298 K).", "Measured on ZrO2 (monoclinic, P21/c): shear modulus 96.5 GPa.", "Measured on ZrO2 (phase not stated): transverse speed of sound 3660 m/s, or 3.66 km/s (ceramic, sample density 5.70 g/cm3).", "Measured on ZrO2 (phase not stated): transverse speed of sound 3660 m/s (ceramic, sample density 5.70 g/cm3)."], "structure": {"cell": {"a": 5.552, "b": 9.986, "c": 5.778}, "sites": [["Zr", "8c", 0.1481, 0.1298, 0.0931], ["O", "8c", 0.0241, 0.732, 0.124], ["O", "8c", 0.1701, 0.5148, 0.3448]], "relaxed_in": "r²SCAN", "starting_structure": "a calculated one from the Alexandria database"}, "ground_state": {"method": "r²SCAN", "program": "dft", "energy_above_hull_meV_per_atom": 61, "magnetic_order": "none"}, "notes_on_the_results": {"notes": ["The remaining notes are on the crystal's structure and ground state.", "The crystal lies 61 meV per atom above another structure of this formula, a measured one (COD 2300296) in space group P2_1/c."]}, "run_times": {"this_property": ["r²SCAN relaxation in a fixed cell for the elastic constants, 7 runs (24 atoms, 72 k-points): from 7 s (1 step) to 26 s (5 steps) on 16 vCPUs, summing to 1.8 min."]}}